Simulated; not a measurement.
{"formula": "In4SnTe7", "space_group": "Pmn2_1", "property": "band gap", "method": {"name": "HSE06, without phonons or spin–orbit coupling, but for the values that name the coupling", "program": "dft", "known_error": "In our tests on 150 semiconductors to which it gave 1 to 4 eV, HSE06 missed the measured gap by 0.3 eV on average, and was up to about 1 eV too narrow in ionic ones."}, "notes": ["The change that spin–orbit coupling makes to the gap is from HSE06 made self-consistent with it.", "In our tests on 16 gaps under 4 eV, HSE06 with the coupling was 0.2 eV narrower than measured on average, and it can be 1 eV narrower in an ionic crystal.", "Coordinates of k are in the reciprocal axes of the conventional cell."], "values": {"band_gap_eV": 1.53, "gap_type": "direct", "valence_top_at": "zone-boundary point k = (0, 0.5, 0)", "conduction_bottom_at": "zone-boundary point k = (0, 0.5, 0)", "least_direct_gap_eV": 1.53, "band_gap_with_spin_orbit_eV": 1.43, "gap_type_with_spin_orbit": "indirect", "least_direct_gap_with_spin_orbit_eV": 1.51}, "structure": {"cell": {"a": 17.086, "b": 7.496, "c": 7.067}, "sites": [["In", "4b", 0.1246, 0.1599, 0], ["In", "4b", 0.2474, 0.6754, 0.0017], ["Sn", "2a", 0, 0.44, 0.5352], ["Te", "2a", 0, 0.3849, 0.1099], ["Te", "4b", 0.1124, 0.148, 0.5979], ["Te", "4b", 0.1126, 0.8205, 0.1426], ["Te", "4b", 0.2294, 0.6862, 0.6022]], "relaxed_in": "r²SCAN+rVV10", "starting_structure": "a calculated one from the Alexandria database"}, "ground_state": {"method": "r²SCAN+rVV10", "program": "dft", "energy_above_hull_meV_per_atom": 37, "band_gap_eV": 1.11, "band_gap_with_spin_orbit_eV": 1.07, "magnetic_order": "none"}, "run_times": {"this_property": ["HSE06 single point with band energies, 2 runs (24 atoms): 48 s (9 k-points, bands at 2 k-points) and 65 s (12 k-points, bands at 6 k-points) on 32 vCPUs.", "HSE06+SOC single point with band energies (24 atoms, 9 k-points, bands at 2 k-points): 4.1 min on 32 vCPUs (AMD EPYC).", "Together these used 3.2 vCPU-hours."]}}